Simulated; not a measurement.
{"kind": "the pinning of a ferroelectric domain wall by a point defect", "material": "AlN", "phase": "wurtzite (P6₃mc), whose non-polar parent has flat hexagonal layers. That phase is assumed, and needn't be the stable one, nor switch in practice", "condition": "on its own relaxed lattice", "wall": "180° wall on (11-20), the armchair inversion boundary", "defect": "H in place of N, with a charge of +2", "site": "at (0.667, 0.333, 0) of the non-polar parent's cell", "method": "Plane-wave PAW DFT at 0 K, with no applied field and no zero-point energy, in our DFT code, whose builds are named with the runs below. The main method is r²SCAN+rVV10, on whose forces the structures were relaxed. The periodic cell has 240 sites and two walls, and is 23 Å long. Its vectors are held at the clean cell's, midway through a step. The defect repeats every 9.9 Å along the wall, one to 107 Å², and every energy is for that area. A uniform background balances its charge, with no correction. Its images make a charged sheet, whose field can attract a wall that is more polarisable than a domain. One wall was put at 6 places, 1.6 Å apart. At each, the defect began on its own site, wherever the switching had carried that, and its diffusion wasn't searched. Deep in a domain the defect lies 7.0 Å or more from either wall. Each time DFT relaxed it, the learned potential PET-MAD then relaxed 11 shaken copies, and DFT tried the lowest other forms that it found, and those from the wall's other places, if any. A wall's stated distance leaves out any slide or lean of under a fifth of a step. At its lowest place, the host's moves and any empty site count from a clean cell whose wall lies only about there, which can shift them by 0.1 Å or more. A climbing elastic band joins each place to the next. It began on the clean wall's path, and on another too where PET-MAD found a lower one from other orders of the moving rows. The wall was held flat, so that all the rows of atoms in one plane reverse together, and PET-MAD proposed the band's steps. A wall that moves row by row meets lower barriers. The values in r²SCAN, PBEsol, LDA and HSE06 are single points on the main method's structures, stretched to each one's own lattice, which tend to agree better than separate relaxations would. Our DFT code's energies are on a shifted 2×2×1 k-mesh, at a cutoff of 540 eV (510 in HSE06). Its search for lower electronic states was on for each of those points, which were closed shells, without spin.", "numerical_checks": "For 55 cases in AlN, GaN and ZnO, a cell of 1.5 or 2 times the area, with longer columns, changed 54 bindings by 0.012 eV on average (7% of their mean size, and 0.15 eV at most, though some under 0.04 eV rose by half or more), and one by 0.22 eV, or 46% (GaN's N vacancy with a charge of +3, which took another form in the wider cell). But the barrier through the defect, less the clean wall's, fell in 46 of the 47 that have one, on average by about 100% of its mean size, and in nine enough to change its sign. For three defects in PbTiO₃, at 2.25 times the area, those two changes were 27% and 87%. For six at HfO₂'s Pbca wall, at twice the area, they were 7% and 104%, and for a charged vacancy the second changed sign. At another of HfO₂'s (010) walls three bindings fell by 8 to 38%, most for a charged vacancy that had held the wall partway through a step. So barriers, and such bindings, hold only for the cell that is named. Other walls of fluorites, and the niobates, hadn't been compared so. In 16 cases VASP's bindings on the same structures differed by 4% on average. Three times as many shaken copies changed none of 15 defects in AlN, HfO₂ and PbTiO₃ by over 1 meV, but shakes can miss a lower form altogether. Only fluorites can have had such starts, and the method says if they did. ", "series": ["The 180° wall on (11-20), the armchair inversion boundary, in AlN, on its own relaxed lattice, with a defect at (0.667, 0.333, 0) of the non-polar parent's cell, in a supercell of 240 sites, changing the defect"], "lab_check": "No measured barrier or binding energy was found, nor any directly measured wall energy, so those are unchecked. The main method met five of six marks on walls' structure and gap, which were set beforehand. At GaN's (10-10) wall one domain's Ga layers lie 7.5 pm along c from the other's N layers, against a measured 8 ± 1 (7% less), and the wall expands by 4.7 pm, against 0 ± 4, which is the miss (1.7% of the planes' spacing; Labat et al., doi:10.1021/acsnano.5b03857). That plane is lower than (11-20), as is seen. The gap there is unchanged within 0.4%, where luminescence suggests a fall of 0.55% (arXiv:1607.04036). That met its mark only barely, so small changes of a gap shouldn't be trusted. In GaN with 31% Sc, the steps between facing columns are 2% larger for the metals, and 15% smaller for N, than those imaged in a film that its authors modelled at that share (arXiv:2312.08645).", "frame": "The wall lies in the xy plane, with the domain A above it and B below, and a step moves it upwards, so that B grows. From the non-polar parent, A's cations are shifted against its anions towards +x, and B's towards −x, and at a 90° wall both towards +z as well. A row is a line of atoms along x.", "meanings": "The binding energy is how far the lowest of the wall's places lies below the defect deep in the domain that it prefers. It's about zero or negative for a defect that repels the wall. The highest climb is the largest rise from any place to a later one as the wall passes, where steps beyond those calculated are taken to have the clean barrier.", "binding_energy_eV": {"r²SCAN+rVV10": 0.389, "r²SCAN": 0.37, "PBEsol": 0.372, "LDA": 0.391, "HSE06": 0.368}, "energy_deep_in_B_less_that_deep_in_A_eV": {"r²SCAN+rVV10": 0.0, "r²SCAN": 0.0, "PBEsol": 0.0, "LDA": 0.0, "HSE06": 0.0}, "clean_wall's_barrier_eV": {"r²SCAN+rVV10": 2.042, "r²SCAN": 2.048, "PBEsol": 1.873, "LDA": 1.946, "HSE06": 2.017}, "barrier_of_the_step_through_the_defect_upwards_and_downwards_eV": {"r²SCAN+rVV10": [1.727, 1.727], "r²SCAN": [1.747, 1.747], "PBEsol": [1.561, 1.561], "LDA": [1.623, 1.623], "HSE06": [1.722, 1.722]}, "highest_climb_to_pass_the_defect_upwards_and_downwards_eV": {"r²SCAN+rVV10": [2.443, 2.443], "r²SCAN": [2.427, 2.428], "PBEsol": [2.263, 2.261], "LDA": [2.353, 2.353], "HSE06": [2.395, 2.395]}, "agreement": "The methods agree on the sign of the defect's binding energy to the wall, and span 6% of the largest value. The methods agree on the sign of the barrier of the step through the defect, as the mean of its two directions, less the clean wall's, and span 9% of the largest value. The methods agree on the sign of the highest climb to pass the defect, in the harder direction, less the clean wall's barrier, and span 7% of the largest value.", "as_the_wall_passes": {"states": ["defect deep in A", "wall 3.9 Å below the defect", "top of band 1", "wall 2.3 Å below the defect", "top of band 2", "wall 0.8 Å below the defect", "top of band 3", "wall 0.8 Å above the defect", "top of band 4", "wall 2.3 Å above the defect", "top of band 5", "wall 3.9 Å above the defect", "defect deep in B"], "energies_eV": {"r²SCAN+rVV10": [0.0, -0.029, 2.053, 0.129, 1.833, -0.389, 1.337, -0.389, 1.833, 0.129, 2.053, -0.029, 0.0], "r²SCAN": [0.0, -0.03, 2.058, 0.132, 1.856, -0.37, 1.378, -0.37, 1.856, 0.133, 2.057, -0.03, 0.0], "PBEsol": [0.0, -0.023, 1.889, 0.111, 1.663, -0.373, 1.188, -0.372, 1.662, 0.109, 1.89, -0.023, 0.0], "LDA": [0.0, -0.023, 1.962, 0.115, 1.725, -0.391, 1.232, -0.391, 1.724, 0.114, 1.962, -0.023, 0.0], "HSE06": [0.0, -0.029, 2.028, 0.131, 1.83, -0.368, 1.355, -0.368, 1.83, 0.131, 2.028, -0.029, 0.0]}}, "in_r²SCAN+rVV10": {"clean_wall_energy_mJ_per_m2": 299, "single_domain": {"lattice_Å": {"a": 3.104, "c": 4.973}, "change_of_polarisation_as_the_wall_passes_by_Berry_phases_µC_per_cm2": 269.7}, "deep_in_A": {"H in place of N": {"distances_to_the_nearest_counter_ions_Å": [2.0, 2.03, 2.03, 2.62, 2.95], "Bader_charge": -0.88}, "furthest_move_of_a_host_atom": "Al, by 0.53 Å"}, "deep_in_B": {"H in place of N": {"distances_to_the_nearest_counter_ions_Å": [2.0, 2.03, 2.03, 2.62, 2.95], "Bader_charge": -0.88}, "furthest_move_of_a_host_atom": "Al, by 0.53 Å"}, "at_the_lowest_of_the_wall's_places": {"H in place of N": {"distances_to_the_nearest_counter_ions_Å": [1.9, 2.02, 2.02, 2.82, 2.93], "Bader_charge": -0.88}, "furthest_move_of_a_host_atom": "Al, by 0.70 Å"}}, "from_the_last_filled_level_to_the_first_empty_one_on_the_k-mesh_deep_in_A_deep_in_B_and_at_the_lowest_place_eV": {"about": "The charged sheet bends the bands across this cell, which can narrow these by 1 eV or more, and in a squat cell its images can widen them. So they're neither the crystal's gap nor a lone defect's level.", "r²SCAN+rVV10": [3.85, 3.85, 3.72], "HSE06": [4.6, 4.6, 4.47], "with_the_walls_and_no_defect": {"r²SCAN+rVV10": 5.43, "HSE06": 6.19}}, "structure_in_r²SCAN+rVV10": {"about": "The atoms within 3.9 Å of the defect at the lowest of the wall's places, in Å from it.", "atoms": ["H 0.000 0.000 0.000", "Al -0.415 -1.856 -0.034", "Al -0.455 0.999 -1.696", "Al 0.388 0.989 1.721", "Al 2.815 0.051 0.045", "N 2.232 0.906 1.571", "N -2.302 -1.739 -0.023", "N -2.300 0.910 -1.537", "Al -2.930 0.002 -0.029", "N 0.221 -2.646 -1.550", "N 0.217 0.018 -3.083", "N 0.219 2.694 -1.540", "N -0.271 -2.662 1.604", "N -0.270 0.011 3.116", "N -0.257 2.680 1.593", "N 2.699 -1.769 -0.001", "N 2.725 0.936 -1.560", "N -2.772 0.911 1.584", "Al -0.377 -1.778 -3.131", "Al 0.327 -1.781 3.156", "Al -0.366 3.639 -0.025", "Al 2.120 -2.654 -1.549", "Al 2.124 0.018 -3.107", "Al 2.118 2.717 -1.551", "Al -2.174 0.015 3.141", "Al -2.188 2.686 1.611", "Al -2.204 -2.689 1.643"]}, "run_times": ["r²SCAN+rVV10 relaxation of the unit cell in our DFT code, with starts or steps proposed by the learned potential PET-MAD, and its Berry phases (4 atoms): 26 s on 8 vCPUs (AMD EPYC).", "r²SCAN+rVV10 relaxations and elastic bands of a clean wall in our DFT code, with starts or steps proposed by the learned potential PET-MAD (60 atoms): 322 s on 8 vCPUs (AMD EPYC).", "r²SCAN+rVV10 single points in our DFT code, with a search for lower electronic states (60 atoms): 61 s on 8 vCPUs (AMD EPYC).", "r²SCAN+rVV10 relaxations and elastic bands of the clean wall in the defect's cell, in our DFT code, with starts or steps proposed by the learned potential PET-MAD (240 atoms): 3,493 s on 16 vCPUs (AMD EPYC).", "r²SCAN+rVV10 relaxations of the defect with the wall at one place, in our DFT code, with starts or steps proposed by the learned potential PET-MAD, 8 runs (240 atoms): 186 to 480 s each on 16 vCPUs (AMD EPYC, Intel Xeon).", "r²SCAN+rVV10 relaxations in our DFT code, where the defect's forms at the wall's places differed, from each other's (240 atoms): 385 s on 16 vCPUs (Intel Xeon).", "r²SCAN+rVV10 elastic bands of one step of the wall, in our DFT code, with starts or steps proposed by the learned potential PET-MAD, 5 runs (240 atoms): 802 to 3,364 s each on 16 vCPUs (AMD EPYC, Intel Xeon).", "r²SCAN+rVV10 single points in our DFT code, with a search for lower electronic states, 2 runs (240 atoms): 378 to 1,137 s each on 16 vCPUs (AMD EPYC, Intel Xeon).", "r²SCAN relaxation of the unit cell in our DFT code, with starts or steps proposed by the learned potential PET-MAD, and its Berry phases (4 atoms): 22 s on 8 vCPUs (AMD EPYC).", "r²SCAN single points in our DFT code, with a search for lower electronic states, 2 runs (240 atoms): 807 to 916 s each on 16 vCPUs (Intel Xeon).", "PBEsol relaxation of the unit cell in our DFT code, with starts or steps proposed by the learned potential PET-MAD, and its Berry phases (4 atoms): 20 s on 8 vCPUs (AMD EPYC).", "PBEsol single points in our DFT code, with a search for lower electronic states, 2 runs (240 atoms): 165 to 502 s each on 16 vCPUs (AMD EPYC).", "LDA relaxation of the unit cell in our DFT code, with starts or steps proposed by the learned potential PET-MAD, and its Berry phases (4 atoms): 17 s on 8 vCPUs (AMD EPYC).", "LDA single points in our DFT code, with a search for lower electronic states, 2 runs (240 atoms): 189 to 898 s each on 16 vCPUs (AMD EPYC, Intel Xeon).", "HSE06 relaxation of the unit cell in our DFT code, with starts or steps proposed by the learned potential PET-MAD (4 atoms): 19 s on 8 vCPUs (AMD EPYC).", "HSE06 single points in our DFT code, with a search for lower electronic states (240 atoms): 85 s on one H200.", "HSE06 single points in our DFT code, with a search for lower electronic states (240 atoms): 158 s on one H100."]}